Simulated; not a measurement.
{"formula": "Rb3U2Ge2O11", "space_group": "P2_1/c", "property": "refractive index and optical absorption", "method": {"name": "r²SCAN+U by independent particles, moved to HSE06's gap, without excitons, local fields, phonons or spin–orbit coupling", "program": "dft", "known_error": "We have no test on magnets, and in our tests on 54 other crystals with direct gaps over 1.2 eV, it missed the refractive index measured below the gap by 3% on average."}, "notes": ["In a magnet one shift for all transitions is crude, and those within an ion's own shell, which colour many such crystals, are missing. With uranium, spin–orbit coupling could lower the edge by anything from almost nothing to about 1.2 eV, and no value from this spectrum is corrected for that. If p, d or f levels of uranium form a band edge, spin–orbit coupling mixes them, which can brighten a weak or forbidden transition, though not one that parity forbids, and can shrink the spread between polarisations. r²SCAN+U misplaces the f levels of uranium, so the transitions from or to them are unreliable.", "Spin–orbit coupling, which is left out, splits a partly filled f shell, and may change the gap and this spectrum markedly.", "The onsets share the error of HSE06's gap. We have no test on such magnets, and in our tests on four magnetic dioxides of actinides HSE06 missed the measured gap by 0.3 eV on average.", "Coordinates of k are in the reciprocal axes of the conventional cell.", "The remaining notes are on the crystal's structure and ground state.", "The ground state's moments on uranium are the spins alone, without the orbital moments that spin–orbit coupling brings. The real moments on uranium, and their order, may be quite different, or they may vanish.", "In our tests on UO₂, CeO₂ and CeF₃, the gap in r²SCAN+U was about 1 to 3 eV too narrow (against the measured gaps in Chen and Kaltsoyannis, J. Phys. Chem. C 126, 11426, 2022; Lukens et al., Chemical Science, 2023; and Itoh et al., Journal of Luminescence, 2009).", "With spin–orbit coupling a gap in r²SCAN+U is usually too narrow, so it needn't be nearer the real one than the gap without.", "r²SCAN+U can choose the wrong magnetic order, or give one to a crystal that really has none."], "caution": "The crystal's structure or ground state is in some doubt; see the notes after the results.", "structure": {"cell": {"a": 6.991, "b": 12.24, "c": 15.765, "beta": 105.32}, "sites": [["Rb", "4e", 0.006, 0.1501, 0.5886], ["Rb", "4e", 0.0475, 0.6605, 0.1615], ["Rb", "4e", 0.4884, 0.1729, 0.0747], ["U", "2a", 0, 0, 0], ["U", "2d", 0.5, 0, 0.5], ["U", "4e", 0.3464, 0.5571, 0.7439], ["Ge", "4e", 0.2019, 0.0722, 0.8243], ["Ge", "4e", 0.4564, 0.2079, 0.3408], ["O", "4e", 0.0364, 0.607, 0.7393], ["O", "4e", 0.0469, 0.1484, 0.0027], ["O", "4e", 0.1893, 0.5224, 0.4048], ["O", "4e", 0.2415, 0.053, 0.4761], ["O", "4e", 0.268, 0.5224, 0.6135], ["O", "4e", 0.2939, 0.1145, 0.2746], ["O", "4e", 0.3128, 0.1932, 0.8787], ["O", "4e", 0.3362, 0.0238, 0.7527], ["O", "4e", 0.3942, 0.6446, 0.0658], ["O", "4e", 0.4049, 0.73, 0.7227], ["O", "4e", 0.4198, 0.5941, 0.8767]], "relaxed_in": "r²SCAN+U (U = 1 eV on uranium)", "starting_structure": "a calculated one from the Materials Project"}, "values": {"refractive_index_at_long_wavelengths": 1.75, "electronic_permittivity": 3.06, "refractive_index_at_589_nm": 1.78, "refractive_index_at_589_nm_by_polarisation": {"at 7° from a": 1.76, "along b": 1.76, "nearly perpendicular to the ab plane": 1.81}, "birefringence_at_long_wavelengths": 0.046, "birefringence_at_589_nm": 0.054, "abbe_number": 37, "onset_of_direct_absorption_at_1_per_μm_eV": 4.8, "onset_above_band_gap_eV": 1.66, "onset_of_direct_absorption_at_10_per_μm_eV": 5.05, "direct_absorption_at_589_nm_per_μm": 0, "efficiency_of_an_ideal_solar_cell_0.5_μm_thick_by_direct_absorption_percent": 0.1}, "ground_state": {"method": "r²SCAN+U", "program": "dft", "energy_above_hull_meV_per_atom": 0, "magnetic_order": "ferromagnetic", "kind_of_order_is_decided_in_this_method": false}, "notes_on_the_results": {"notes": ["Every transition is moved up by 1.46 eV, which makes the least direct gap 3.15 eV, as in HSE06. That is also its band gap, to within 0.02 eV.", "The transition across r²SCAN+U's least direct gap, at the zone-boundary point k = (0.5, 0, 0), is forbidden or nearly so: its Kane energy 2|p|²/m is under 0.01 eV. The first transition at that point whose mean Kane energy is 1 eV or more lies 2.96 eV higher.", "Direct absorption that is under 1 per μm, but can still matter in a thick piece, begins at the least direct gap of 3.15 eV.", "Some polarisation reaches 1 per μm at 4.64 eV, and at 4.89 eV all of them do, a spread of 0.25 eV. The first polarisation lies nearly perpendicular to the ab plane and the last at 4° from a, 80° apart. In between, the strongest absorption falls back to 0.85 per μm, at 4.76 eV.", "Up to 10 eV, the mean ε₂, smoothed by 0.1 eV, has a peak of 2.8 at 8.7 eV.", "Sunlight (AM1.5G) offers 1.2 mA/cm² above the band gap of 3.14 eV, of which a film 500 nm thick on a mirror, with no reflection at its front, absorbs 0.0. With only the radiative loss of a perfect absorber with that gap, a film's efficiency would be 0.1%.", "The remaining notes are on the crystal's structure and ground state.", "The magnetic order is undecided, since the lowest states are too close to rank with confidence.", "The ground state's band edges weren't searched for again with spin–orbit coupling, so its gap with that may be too wide."]}, "run_times": {"this_property": ["HSE06 single point, 2 runs (72 atoms, 4 k-points, spin-polarised): 13 to 28 min each on 32 vCPUs.", "PBEsol+U single point, 2 runs (72 atoms, 4 k-points, spin-polarised): 50 to 89 s each on 16 vCPUs.", "PBEsol+U search for the lowest filling of the orbitals (72 atoms, 4 k-points, spin-polarised, light settings): 14 min on 16 vCPUs (AMD EPYC).", "r²SCAN+U single point with independent-particle optics (72 atoms, 36 k-points, 351 empty bands, k·p interpolation between the k-points, spin-polarised): 66 min on 32 vCPUs (Intel Xeon).", "r²SCAN+U single point with independent-particle optics (72 atoms, 36 k-points, 1 k-point for the optics, 205 empty bands, spin-polarised): 12 min on 16 vCPUs (Intel Xeon).", "Together these used 64 vCPU-hours."]}}